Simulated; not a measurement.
{"formula": "BeGeAs2", "space_group": "I-42d", "property": "surface energy and band edges", "of": {"face": "(1 1 0)", "termination": "As, with BeGe at 0.11 Å beneath it as cut"}, "method": {"name": "r²SCAN on a slab, with HSE06 for the band edges that are marked so", "program": "dft", "known_error": "In our tests on ten faces, ionisation energies were on average 0.4 eV off in HSE06 and 0.8 in r²SCAN, and up to 1.1 and 1.7 too low (MgO), and seven faces' affinities 0.3 and 0.4 eV off on average, and up to 0.9 and 1.2; the surface energy is untested."}, "notes": ["The band edges are the crystal's own, and leave out the face's states in the gap.", "The cut breaks 4.8 Be–As (2.26 Å) and 4.8 Ge–As (2.43 Å) bonds per nm², for the two new faces together.", "The slab is bare and stoichiometric. A learned potential (PET-OMat) chose its cut and starting positions, from which r²SCAN relaxed it, with its middle held. A reconstruction may have been missed."], "values": {"surface_energy_J_per_m2": 0.93, "ionisation_energy_eV": 5.18, "electron_affinity_eV": 4.26, "ionisation_energy_hse06_eV": 5.36, "electron_affinity_hse06_eV": 4.07, "gap_at_face_eV": 0.45, "empty_surface_states_below_conduction_bottom_eV": 0.47, "tensile_surface_stress_averaged_over_directions_N_per_m": 0.6, "outer_atoms_move_out_from_slab_middle_A": {"As": 0.08}}, "structure": {"cell": {"a": 5.4, "c": 10.849}, "sites": [["Be", "4a", 0, 0, 0], ["Ge", "4b", 0, 0, 0.5], ["As", "8d", 0.2217, 0.25, 0.125]], "relaxed_in": "r²SCAN", "starting_structure": "a calculated one from the Materials Project", "slab": {"atoms": 40, "thickness_A": 19.1, "surface_cell": {"a": 6.63, "b": 6.63, "gamma": 109.7}}}, "ground_state": {"method": "r²SCAN", "program": "dft", "energy_above_hull_meV_per_atom": 0, "magnetic_order": "none"}, "notes_on_the_results": {"notes": ["The remaining notes are on the crystal's structure and ground state.", "At its size, the gap in r²SCAN is typically 20 to 40% too narrow, by our tests, and can be under half the real one."]}, "run_times": {"this_property": ["The learned potential PET-OMat, first guess at the structure, which DFT may not use (8 atoms): 13 s on 4 vCPUs (AMD EPYC).", "The learned potential PET-OMat, screening and relaxations of candidate slabs, 3 runs (at most 128 atoms): from 57 s (1 face) to 4.8 min (13 faces) on 16 vCPUs (AMD EPYC), summing to 6.9 min.", "r²SCAN relaxation in a fixed cell, 14 runs (cell with vacuum): from 27 s (24 atoms, 16 k-points, 6 steps) to 6.1 min (80 atoms, 21 k-points, 6 steps) on 16 vCPUs (AMD EPYC), summing to 24 min.", "r²SCAN single point, 29 runs: from 14 s (16 atoms, 126 k-points) to 5.3 min (80 atoms, 50 k-points, cell with vacuum) on 16 vCPUs (AMD EPYC), summing to 42 min.", "r²SCAN single point, 7 runs: from 15 s (8 atoms, 225 k-points) to 1.7 min (8 atoms, 1,260 k-points) on 4 vCPUs (AMD EPYC), summing to 5.1 min.", "r²SCAN single point with band energies, 4 runs (cell with vacuum): from 71 s (40 atoms, 25 k-points, bands at 20 k-points) to 3.3 min (80 atoms, 18 k-points, bands at 18 k-points) on 16 vCPUs (AMD EPYC), summing to 9.7 min.", "r²SCAN single point with band energies, 2 runs (8 atoms, bands at 1 k-point): 8 s (5×5×5 k-mesh) and 9 s (147 k-points) on 4 vCPUs (AMD EPYC).", "HSE06 single point with band energies (8 atoms, 5×5×5 k-mesh, bands at 4 k-points): 38 s on 16 vCPUs (AMD EPYC).", "HSE06 single point, 5 runs (cell with vacuum): from 6.4 min (24 atoms, 9 k-points) to 1.7 h (48 atoms, 6 k-points) on 16 vCPUs (AMD EPYC), summing to 2.8 h.", "HSE06 single point, unfinished (48 atoms, 8 k-points, cell with vacuum): 5.0 h on 16 vCPUs (AMD EPYC).", "Together these used 148 vCPU-hours.", "These runs were for 7 cuts of its faces together."]}}